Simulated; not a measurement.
{"formula": "LaWN3", "space_group": "P4/mbm", "property": "band gap", "method": {"name": "HSE06, without phonons or spin–orbit coupling, but for the values that name the coupling", "program": "dft", "known_error": "In our tests HSE06 closed several narrow gaps, of up to 0.3 eV, and an optical one of 0.75 eV. A zero can also be false where the real crystal has a lower symmetry."}, "notes": ["The calculation keeps the crystal's symmetry, so it could miss a gap that needs orbitals or charges to order, or atoms to pair."], "caution": "The crystal's structure or ground state is in some doubt; see the notes after the results.", "values": {"band_gap_eV": 0.0, "band_gap_with_spin_orbit_eV": 0.0}, "measured": ["Measured on LaWN3 (R3c): band gap 1.2 eV (powder)."], "structure": {"cell": {"a": 5.616, "c": 4.025}, "sites": [["La", "2c", 0, 0.5, 0.5], ["W", "2a", 0, 0, 0], ["N", "2b", 0, 0, 0.5], ["N", "4g", 0.2148, 0.7148, 0]], "relaxed_in": "r²SCAN", "starting_structure": "a calculated one from the Open Quantum Materials Database"}, "ground_state": {"method": "r²SCAN", "program": "dft", "energy_above_hull_meV_per_atom": 56, "band_gap_eV": 0.0, "band_gap_with_spin_orbit_eV": 0.0, "magnetic_order": "none"}, "notes_on_the_results": {"notes": ["The valence and conduction bands overlap, by at least 0.48 eV.", "When HSE06 is made self-consistent with spin–orbit coupling, any gap is still under 0.05 eV.", "The remaining notes are on the crystal's structure and ground state.", "The crystal lies 56 meV per atom above another structure of this formula, one from the Materials Project in space group R3c."]}, "run_times": {"this_property": ["HSE06 single point with band energies (10 atoms, 175 k-points, bands at 12 k-points): 21 s on 16 vCPUs (Intel Xeon).", "HSE06 single point (10 atoms, 175 k-points): 21 s on 16 vCPUs (Intel Xeon).", "HSE06+SOC single point with band energies (10 atoms, 175 k-points, bands at 3 k-points): 5.2 min on 16 vCPUs (Intel Xeon).", "Together these used 94 vCPU-minutes."]}}